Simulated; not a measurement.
{"formula": "Sn2SeS3", "space_group": "Cm", "property": "electronic permittivity and Born charges", "method": {"name": "HSE06 perturbation theory, with the ions held, on the structure from r²SCAN+rVV10", "program": "dft", "known_error": "In our tests of HSE06 on 19 crystals without moments, the electronic permittivity was typically 2% from the measured one, and at worst 35% too low."}, "notes": ["The indices and the reflectance, at normal incidence, hold well below the gap and above the vibrations, and the polarisability is by Clausius and Mossotti's relation. A single permittivity is a mean over directions, and the single index and the reflectance follow from the mean electronic permittivity. The principal indices are listed lowest first, and the birefringence is their spread.", "Tensors have x along a and y in the plane of a and b, and a Born tensor is that of the atom at its site's listed position, with a row for each direction of the field. An element's sites are numbered in the structure's order.", "The structure's stability wasn't tested in HSE06.", "The values leave out spin–orbit coupling.", "The remaining notes are on the crystal's structure and ground state.", "The gap in r²SCAN+rVV10 is typically 20 to 30% too narrow, by our tests."], "caution": "Some of these results are doubtful; see the notes after them.", "values": {"electronic_permittivity": 6.95, "refractive_index": 2.64, "principal_refractive_indices": [2.297, 2.786, 2.796], "birefringence": 0.499, "reflectance_below_the_gap": 0.203, "electronic_polarisability_Å3_per_formula_unit": 22.8, "electronic_permittivity_tensor": [[5.82, 0, -1.03], [0, 7.82, 0], [-1.03, 0, 7.21]], "born_charges_e": [{"site": "Sn1", "mean": 3.95, "tensor": [[2.58, 0, -1.42], [0, 5.05, 0], [-1.39, 0, 4.22]]}, {"site": "Sn2", "mean": 4.01, "tensor": [[2.48, 0, -1.24], [0, 5.07, 0], [-1.26, 0, 4.48]]}, {"site": "Se", "mean": -1.81, "tensor": [[-1.05, 0, 0.61], [0, -2.44, 0], [0.63, 0, -1.95]]}, {"site": "S1", "mean": -2.05, "tensor": [[-1.42, 0, 0.68], [0, -2.59, 0], [0.66, 0, -2.13]]}, {"site": "S2", "mean": -2.08, "tensor": [[-1.33, 0, 0.79], [0, -2.59, 0], [0.75, 0, -2.33]]}, {"site": "S3", "mean": -2.02, "tensor": [[-1.27, 0, 0.59], [0, -2.5, 0], [0.61, 0, -2.29]]}]}, "structure": {"cell": {"a": 13.688, "b": 3.704, "c": 6.407, "beta": 117.83}, "sites": [["Sn", "2a", 0, 0, 0], ["Sn", "2a", 0.5004, 0, 0.4974], ["Se", "2a", 0.1332, 0, 0.7982], ["S", "2a", 0.3799, 0, 0.711], ["S", "2a", 0.6196, 0, 0.2848], ["S", "2a", 0.8798, 0, 0.2128]], "relaxed_in": "r²SCAN+rVV10", "starting_structure": "a calculated one from the Open Quantum Materials Database"}, "ground_state": {"method": "r²SCAN+rVV10", "program": "dft", "energy_above_hull_meV_per_atom": 7, "magnetic_order": "none"}, "notes_on_the_results": {"notes": ["Those differ slightly, which adds to the error of any difference between the runs, and can by itself fail a check.", "The field's first k-mesh was too coarse, so HSE06's response is from a finer one.", "Light that passes straight through the layers has indices of 2.786 and 2.796, which differ by 0.010.", "Where the gap without exact exchange is narrow or closed, as it is here, HSE06's electronic permittivity can be far off.", "The remaining notes are on the crystal's structure and ground state.", "The crystal's relaxation moved far from the starting structure."]}, "run_times": {"this_property": ["HSE06 single point (6 atoms, 36 k-points): 11 s on 16 vCPUs (AMD EPYC).", "HSE06 DFPT permittivity and Born charges with their ground state (6 atoms, 36 k-points): 5.1 min on 16 vCPUs (AMD EPYC).", "r²SCAN DFPT permittivity and Born charges with their ground state (6 atoms, 36 k-points): 50 s on 4 vCPUs (AMD EPYC).", "r²SCAN DFPT permittivity and Born charges with their ground state (6 atoms, 120 k-points, 847-point k-mesh for the density and further k-points of its own for the field's response): 47 s on 16 vCPUs (AMD EPYC).", "HSE06 DFPT permittivity and Born charges with their ground state (6 atoms, 135 k-points, further k-points of its own for the field's response): 83 s on 32 vCPUs (AMD EPYC).", "Together these used 2.4 vCPU-hours."]}}